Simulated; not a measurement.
{"material": "amorphous SiO₂/largely crystalline HfO₂ with an oxide layer of 50% Gd and 50% Ta", "family": "dipole layers between amorphous silica and largely crystalline hafnia", "design": {"dopant": "Gd", "codopant": "Ta", "share": 50}, "added_cations_1e14_per_cm2": {"Gd": 3.63, "Ta": 3.63}, "method": "Learned potentials made this structure. NEP89 quenched the two films, and PET-MAD relaxed them, and then, with every mass set to 25 u, melted the middle of the stack at 5000 K, held it at 3200 K for 4.5 ps, cooled it to 1400 K in 9 ps and then to 100 K, and relaxed it. r²SCAN in VASP at 420 eV (PAW, Γ point, dipole correction) then relaxed it for up to 12 steps, towards 0.12 eV/Å. Atoms tagged 0 stayed where the potentials put them, and those tagged 2 moved as one body. A threshold shift is the vacuum step of a blank, which is the same stack with a layer of HfO₂, less this stack's. The learned potential is poor for open 4f shells, so it melted Y in place of Gd, and only the DFT relaxation tells the two apart. There Gd is trivalent, with its 4f electrons held in the core, so their levels are left out of the gap. Our DFT code has no PAW file of Eu, Gd or Yb with 4f in the core, so VASP calculated these cells. The undoped ones are our DFT code's.", "check_against_measurements": "This method missed its check: for six elements, differences between mean shifts were 0.32 V off, where 0.25 was allowed and predicting no change gives 0.44. That supports a large change's direction, and not its size. The other quantities are unchecked. Measured with Gd alone, in other stacks: about −0.35 V from a cap of unknown dose, though +0.11 V without the gate's silicon overlayer (Caraveo-Frescas et al., Applied Physics Letters, 2012).", "limits": "There is no silicon channel, gate metal or fixed charge, and the layer was put at the interface by hand. The potentials have no explicit long-range electrostatics. PET-MAD's energies favour large dipoles more than r²SCAN's do, so it probably exaggerates differences between layers. The slab's free faces can set its gap. The melt's height is fixed by an assumed volume for each oxide, which the added thickness mostly repeats.", "note": "This is one small glass. Its step scatters from glass to glass by 0.6 to 1.2 V, depending on the layer, so only the mean of many is a prediction. A state's shares are of its weight inside VASP's PAW spheres, and another division would give other shares.", "zero_of_the_shifts": "The blank only adds HfO₂ to HfO₂, which should shift nothing, yet its vacuum step lies 0.26 ± 0.05 V from that of the stack with no layer, for an unknown cause. So the zero of these shifts is unsure by about that much, and those from the blank were mostly more negative than the measured ones. This layer's mean shift is negative from the blank and positive from the stack with no layer, so the calculation doesn't show which way it moves a threshold.", "threshold_shift_of_all_cells_V": {"mean": -0.164, "standard_error": 0.07, "cells": 128, "mean_from_the_stack_with_no_layer": 0.1}, "r2SCAN": {"vacuum_step_hafnia_less_silica_eV": 0.35, "slab_gap_eV": 3.23, "highest_filled_state_shares": {"O": 0.9, "Si": 0.0, "Hf": 0.09, "Gd": 0.0, "Ta": 0.01}, "lowest_empty_state_shares": {"O": 0.16, "Si": 0.01, "Hf": 0.08, "Gd": 0.16, "Ta": 0.58}, "threshold_shift_V": -2.141, "largest_force_left_eV_per_angstrom": 0.183, "dopants": {"Gd": {"effective_coordination_number": 5.52, "oxygen_bond_angstrom": 2.313, "share_of_its_oxygens_on_Si": 0.21, "share_of_its_oxygens_on_Hf": 0.75}, "Ta": {"effective_coordination_number": 5.3, "oxygen_bond_angstrom": 1.966, "share_of_its_oxygens_on_Si": 0.0, "share_of_its_oxygens_on_Hf": 0.84}}, "Si_O_Si_bridges": 47, "oxygens_on_one_Si": 3, "O_O_bonds": 0}, "structure_from_the_learned_potentials": {"cell_angstrom": [10.5, 10.5, 30.0], "elements": "O O Si O Si O Si O O O O Si O Si O O Si O O O O O O Si O O O O Si O O O Si Si Si O O Si O O Si O Si O O Si Si O O Si O Si Si O Si Si O O O O O O O O O O O Si O O Si Si Hf O O Hf O Hf Hf O O O O O O Hf O Hf O O O O O Hf Hf O Hf Hf O O Hf Hf O O Hf Hf Hf O O Hf O Hf O O O O O O Hf Hf O O O Hf O Hf O O O O O O O O O O O O Hf O O O Hf Hf Gd O O O O Ta Gd O O Ta O O Ta O Gd O O Gd O O O O Ta O", "tags": "111000110001001010101111110011110111101001001100010100001011100110110101222222112212222211212222122111211211212111222212121211211121111121121121111111111111111111111111", "positions_angstrom": [[7.107, 2.994, 10.862], [3.196, 5.834, 10.186], [9.705, 6.678, 10.221], [10.055, 2.446, 9.227], [4.059, 4.326, 6.277], [10.076, 6.903, 8.068], [3.272, 6.582, 11.627], [8.067, 1.303, 12.572], [9.13, 8.247, 6.19], [6.52, 6.773, 8.032], [8.006, 0.011, 6.122], [4.474, 9.051, 10.841], [5.602, 4.932, 6.211], [1.937, 6.441, 5.969], [0.71, 7.429, 10.005], [5.473, 0.71, 6.859], [6.214, 5.804, 12.179], [7.048, 4.171, 8.264], [7.223, 6.89, 12.886], [9.766, 10.467, 7.975], [9.067, 0.262, 10.394], [5.768, 8.209, 10.328], [3.889, 9.796, 9.53], [3.168, 0.733, 9.632], [4.821, 3.882, 9.791], [9.628, 6.756, 11.858], [3.003, 5.303, 5.431], [2.064, 6.485, 7.594], [9.028, 0.158, 11.995], [6.092, 4.345, 12.856], [1.924, 3.702, 9.572], [4.71, 6.366, 12.33], [3.913, 1.186, 6.703], [8.711, 7.563, 12.931], [6.434, 4.095, 9.837], [4.76, 10.11, 12.05], [2.058, 6.245, 12.611], [9.46, 9.825, 6.485], [6.664, 5.522, 10.624], [7.665, 1.368, 8.316], [1.809, 9.397, 6.226], [8.304, 7.51, 9.762], [6.841, 5.403, 7.208], [6.835, 9.361, 8.235], [8.703, 9.171, 12.558], [0.37, 3.588, 10.077], [6.793, 7.977, 9.09], [0.389, 10.054, 5.701], [3.007, 0.001, 5.994], [4.292, 1.178, 12.155], [3.948, 2.685, 5.985], [3.365, 4.463, 9.344], [1.074, 7.456, 8.429], [0.328, 6.162, 5.664], [9.141, 1.09, 8.991], [9.542, 6.713, 6.542], [0.347, 4.462, 17.25], [3.537, 4.511, 7.758], [4.102, 1.63, 10.606], [5.481, 1.981, 12.884], [10.041, 5.008, 10.041], [3.166, 1.264, 8.149], [1.465, 8.93, 7.789], [0.606, 2.872, 11.592], [3.239, 8.161, 11.333], [2.218, 7.992, 5.464], [0.074, 0.63, 12.594], [6.945, 2.751, 12.525], [8.254, 5.712, 6.429], [1.697, 0.704, 10.367], [6.946, 0.243, 7.365], [1.334, 1.384, 11.803], [9.784, 8.815, 24.132], [2.78, 2.318, 22.563], [8.029, 4.722, 24.558], [8.033, 0.908, 23.043], [9.779, 2.32, 22.56], [4.531, 0.908, 23.046], [4.539, 5.108, 18.759], [0.88, 9.03, 20.525], [2.781, 7.566, 22.547], [1.032, 9.96, 24.564], [8.136, 6.478, 20.992], [8.035, 9.964, 24.564], [9.783, 5.038, 22.744], [6.283, 8.817, 24.136], [6.281, 10.292, 22.754], [1.034, 6.153, 23.026], [2.712, 1.369, 12.707], [8.853, 1.474, 16.168], [4.529, 9.963, 24.569], [4.974, 8.88, 20.484], [9.787, 7.566, 22.544], [2.783, 3.571, 24.145], [6.282, 3.574, 24.14], [8.03, 2.278, 24.516], [2.743, 2.308, 20.361], [9.781, 3.572, 24.142], [9.784, 10.292, 22.748], [0.726, 2.421, 15.981], [7.088, 0.75, 16.981], [0.974, 6.394, 14.212], [4.534, 2.276, 24.52], [4.506, 6.28, 20.828], [6.335, 7.238, 20.506], [1.032, 0.907, 23.042], [7.617, 5.255, 17.943], [8.933, 6.716, 18.554], [1.032, 7.517, 24.502], [9.587, 7.838, 20.207], [1.033, 4.716, 24.56], [1.215, 5.368, 18.854], [6.463, 4.799, 19.561], [1.364, 8.221, 15.351], [6.282, 5.039, 22.738], [8.035, 7.524, 24.498], [6.278, 2.319, 22.56], [2.784, 5.036, 22.746], [0.848, 10.452, 19.145], [8.033, 6.157, 23.024], [2.26, 9.134, 18.104], [4.534, 4.72, 24.56], [9.996, 1.572, 18.709], [2.782, 8.814, 24.134], [0.581, 4.449, 14.457], [6.282, 10.381, 20.092], [1.028, 2.273, 24.517], [0.899, 1.197, 20.926], [7.843, 1.073, 20.937], [2.786, 4.188, 17.805], [6.284, 7.569, 22.546], [7.66, 8.856, 20.255], [2.999, 6.551, 18.606], [0.762, 6.951, 17.539], [3.548, 3.401, 15.159], [9.039, 3.89, 18.868], [4.536, 7.523, 24.498], [5.869, 7.018, 18.499], [6.424, 2.89, 20.518], [2.782, 10.291, 22.751], [7.461, 9.339, 16.176], [4.764, 1.151, 20.9], [4.533, 6.155, 23.025], [9.724, 2.695, 20.501], [9.755, 2.489, 14.178], [8.109, 3.613, 21.157], [2.48, 1.139, 18.884], [1.118, 3.669, 20.104], [4.319, 3.562, 20.027], [2.386, 7.756, 16.856], [2.928, 8.039, 20.359], [9.54, 7.288, 14.317], [8.208, 3.915, 16.516], [6.085, 8.162, 16.958], [4.344, 7.954, 16.294], [5.892, 1.604, 15.852], [2.038, 3.956, 15.989], [0.79, 6.436, 20.524], [5.807, 3.598, 15.223], [2.347, 5.897, 15.656], [7.394, 6.819, 16.468], [9.388, 7.991, 16.73], [5.975, 9.748, 18.099], [9.809, 9.245, 18.464], [5.63, 4.72, 17.115], [7.795, 3.211, 13.882], [9.686, 2.89, 17.294], [6.656, 1.662, 18.809]]}, "structure_after_r2SCAN": {"cell_angstrom": [10.5, 10.5, 30.0], "elements": "O O Si O Si O Si O O O O Si O Si O O Si O O O O O O Si O O O O Si O O O Si Si Si O O Si O O Si O Si O O Si Si O O Si O Si Si O Si Si O O O O O O O O O O O Si O O Si Si Hf O O Hf O Hf Hf O O O O O O Hf O Hf O O O O O Hf Hf O Hf Hf O O Hf Hf O O Hf Hf Hf O O Hf O Hf O O O O O O Hf Hf O O O Hf O Hf O O O O O O O O O O O O Hf O O O Hf Hf Gd O O O O Ta Gd O O Ta O O Ta O Gd O O Gd O O O O Ta O", "tags": "111000110001001010101111110011110111101001001100010100001011100110110101222222112212222211212222122111211211212111222212121211211121111121121121111111111111111111111111", "positions_angstrom": [[7.093, 2.971, 10.832], [3.195, 5.772, 10.18], [9.697, 6.657, 10.212], [10.055, 2.446, 9.227], [4.059, 4.326, 6.277], [10.076, 6.903, 8.068], [3.182, 6.566, 11.602], [8.017, 1.283, 12.55], [9.13, 8.247, 6.19], [6.52, 6.773, 8.032], [8.006, 0.011, 6.122], [4.434, 9.007, 10.797], [5.602, 4.932, 6.211], [1.937, 6.441, 5.969], [0.698, 7.417, 10.0], [5.473, 0.71, 6.859], [6.091, 5.769, 12.126], [7.048, 4.171, 8.264], [7.116, 6.846, 12.794], [9.766, 10.467, 7.975], [9.014, 0.247, 10.369], [5.747, 8.183, 10.305], [3.898, 9.78, 9.476], [3.141, 0.695, 9.62], [4.805, 3.786, 9.747], [9.577, 6.74, 11.842], [3.003, 5.303, 5.431], [2.064, 6.485, 7.594], [8.952, 0.118, 11.969], [5.934, 4.295, 12.756], [1.921, 3.651, 9.568], [4.617, 6.387, 12.322], [3.913, 1.186, 6.703], [8.581, 7.528, 12.872], [6.405, 4.061, 9.816], [4.708, 10.043, 12.021], [1.948, 6.235, 12.542], [9.46, 9.825, 6.485], [6.569, 5.508, 10.573], [7.665, 1.368, 8.316], [1.809, 9.397, 6.226], [8.298, 7.497, 9.748], [6.841, 5.403, 7.208], [6.835, 9.361, 8.235], [8.582, 9.131, 12.49], [0.376, 3.563, 10.095], [6.793, 7.977, 9.09], [0.389, 10.054, 5.701], [3.007, 0.001, 5.994], [4.237, 1.106, 12.161], [3.948, 2.685, 5.985], [3.359, 4.407, 9.343], [1.074, 7.456, 8.429], [0.328, 6.162, 5.664], [9.141, 1.09, 8.991], [9.542, 6.713, 6.542], [-0.015, 4.582, 16.891], [3.537, 4.511, 7.758], [4.045, 1.588, 10.616], [5.437, 1.918, 12.845], [10.057, 4.99, 10.039], [3.166, 1.264, 8.149], [1.465, 8.93, 7.789], [0.591, 2.796, 11.579], [3.165, 8.127, 11.21], [2.218, 7.992, 5.464], [0.012, 0.537, 12.541], [6.862, 2.744, 12.494], [8.254, 5.712, 6.429], [1.659, 0.637, 10.33], [6.946, 0.243, 7.365], [1.288, 1.287, 11.782], [9.316, 8.853, 23.943], [2.312, 2.356, 22.374], [7.561, 4.76, 24.369], [7.564, 0.946, 22.854], [9.31, 2.358, 22.371], [4.063, 0.946, 22.857], [4.11, 5.148, 18.635], [0.366, 9.129, 20.348], [2.312, 7.604, 22.357], [0.564, 9.998, 24.375], [7.667, 6.531, 20.802], [7.567, 10.002, 24.375], [9.314, 5.076, 22.555], [5.814, 8.855, 23.947], [5.812, 10.33, 22.565], [0.565, 6.191, 22.837], [2.651, 1.256, 12.697], [8.558, 1.557, 16.045], [4.06, 10.001, 24.38], [4.523, 8.92, 20.279], [9.319, 7.604, 22.355], [2.314, 3.609, 23.955], [5.813, 3.612, 23.95], [7.561, 2.316, 24.326], [2.381, 2.315, 20.189], [9.312, 3.61, 23.953], [9.315, 10.33, 22.559], [0.44, 2.416, 15.945], [6.814, 0.773, 16.875], [0.785, 6.378, 14.099], [4.065, 2.314, 24.331], [4.076, 6.314, 20.63], [5.873, 7.326, 20.344], [0.564, 0.945, 22.853], [7.218, 5.389, 17.875], [8.512, 6.892, 18.399], [0.564, 7.555, 24.313], [9.11, 7.927, 20.079], [0.564, 4.754, 24.371], [0.686, 5.4, 18.651], [6.046, 4.802, 19.384], [1.152, 8.227, 15.106], [5.814, 5.077, 22.549], [7.566, 7.562, 24.308], [5.809, 2.357, 22.37], [2.315, 5.074, 22.557], [0.376, 10.552, 18.978], [7.564, 6.195, 22.835], [1.793, 9.19, 17.955], [4.065, 4.758, 24.371], [9.537, 1.75, 18.619], [2.313, 8.852, 23.945], [0.422, 4.404, 14.243], [5.831, 10.427, 19.935], [0.559, 2.311, 24.328], [0.471, 1.289, 20.745], [7.284, 1.076, 20.803], [2.365, 4.204, 17.708], [5.816, 7.607, 22.356], [7.218, 8.922, 20.124], [2.557, 6.577, 18.423], [0.353, 7.023, 17.324], [3.306, 3.398, 15.048], [8.981, 4.254, 18.742], [4.067, 7.561, 24.308], [5.536, 7.049, 18.337], [6.004, 2.903, 20.342], [2.314, 10.329, 22.561], [7.078, 9.401, 15.959], [4.254, 1.172, 20.715], [4.064, 6.193, 22.836], [9.449, 2.899, 20.36], [9.668, 2.443, 14.056], [7.71, 3.618, 20.864], [2.009, 1.208, 18.683], [0.831, 3.776, 19.982], [3.923, 3.582, 19.863], [2.028, 7.8, 16.722], [2.434, 8.098, 20.166], [9.341, 7.232, 14.269], [7.714, 3.924, 16.555], [5.728, 8.208, 16.785], [3.976, 8.037, 16.153], [5.626, 1.61, 15.736], [1.775, 3.94, 15.869], [0.308, 6.518, 20.288], [5.593, 3.649, 15.186], [2.07, 5.9, 15.56], [7.017, 6.839, 16.288], [9.013, 8.075, 16.551], [5.678, 9.773, 17.949], [9.337, 9.448, 18.242], [5.196, 4.829, 16.989], [7.727, 3.275, 13.79], [9.341, 3.02, 17.158], [6.245, 1.698, 18.644]]}, "run_times": ["melt and quench of 2 cells with the learned potential PET-MAD, 64 runs (168 atoms): 2,312 to 5,656 s each on 4 vCPUs (AMD EPYC, Intel Xeon).", "r²SCAN relaxation in VASP, 128 runs (168 atoms): 1,260 to 5,704 s each on 16 vCPUs (AMD EPYC, Intel Xeon).", "HSE06 single point in VASP, 4 runs (168 atoms): 2,047 to 4,325 s each on 16 vCPUs (AMD EPYC)."]}